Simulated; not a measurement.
{"formula": "Y2CuSi3", "space_group": "Imm2", "property": "orbital make-up of the electronic states", "method": {"name": "r²SCAN, with Löwdin's projections of the states", "program": "our DFT code", "known_error": "In our tests on 61 crystals, our DFT code and VASP agreed within 0.05 eV on a centre and 1 point on a share nine times in ten, but another choice of orbitals often changes a share by 10 to 60% of itself, and typically moves a centre by 0.1 eV, or by 0.3 for an early metal's d and 0.7 for a metal's p."}, "notes": ["Our DFT code projects the states on free atoms' orbitals, made orthogonal by Löwdin's method, and our own script averages over energy, so counts and shares are approximate.", "A shell's centre is the mean energy of the middle 80% of its filled states, over all its element's atoms, and its marks are the means around their 10% and 90% points. Its count includes its share of the bonds, so a formally empty shell has one too.", "Energies are from the Fermi level, and states are counted down to −12 eV, or −17 for Y 4d and Si 3p. A shell may have gaps between its marks, so its centre is a mean and needn't be a level. Weight in a distant band can pull a mark far out, and the centre too.", "Densities of states are of both spins, and are converged to about 5%, except beside narrow peaks and in dips. Those at the Fermi level are averaged over about 0.1 eV, so beside a steep edge they take in its tail.", "The rest of the states lies in shells that aren't named, such as most elements' outer s, or in no orbital, as between the atoms. Most metals' empty p shells aren't projected on, so their neighbours' counts and shares take in part of that weight.", "The d shell of Y is wide enough to take in part of the neighbours' states, so its weight in the filled states and at the Fermi level can be too high."], "values": {"filled_shells": {"Y 4d": {"electrons_per_atom": 2.3, "centre_eV": -2.52, "lower_mark_eV": -7.7, "upper_mark_eV": -0.4}, "Cu 3d": {"electrons_per_atom": 9.7, "centre_eV": -3.82, "lower_mark_eV": -4.7, "upper_mark_eV": -2.7}, "Si 3p": {"electrons_per_atom": 3.0, "centre_eV": -3.61, "lower_mark_eV": -7.4, "upper_mark_eV": -1.1}}, "states_at_the_fermi_level_per_eV_per_atom": 0.32, "mean_states_per_eV_per_atom_in_ranges_from_the_fermi_level": {"−1.5 to 0 eV": 0.43, "−0.3 to 0 eV": 0.3, "0 to 0.3 eV": 0.36, "0 to 1.5 eV": 0.28}, "shares_at_the_fermi_level_percent": {"Y 4d": 57, "Si 3p": 23, "Cu 3d": 3, "the rest": 16}, "states_at_the_fermi_level_per_eV_per_atom_of_its_element": {"Y 4d": 0.56, "Cu 3d": 0.068, "Si 3p": 0.15}}, "structure": {"cell": {"a": 3.98, "b": 4.073, "c": 13.802}, "sites": [["Y", "2a", 0, 0, 0], ["Y", "2b", 0, 0.5, 0.2556], ["Cu", "2a", 0, 0, 0.5895], ["Si", "2a", 0, 0, 0.4261], ["Si", "2b", 0, 0.5, 0.6654], ["Si", "2b", 0, 0.5, 0.8335]], "relaxed_in": "r²SCAN", "starting_structure": "a guess, made by putting other elements into another crystal's structure, and relaxing or resizing it with learned potentials"}, "ground_state": {"method": "r²SCAN", "program": "our DFT code", "energy_above_hull_meV_per_atom": 31, "magnetic_order": "none"}, "notes_on_the_results": {"notes": ["Within 1.5 eV of the Fermi level the density of states, per eV and atom and averaged over about 0.1 eV, is highest (0.60) at −0.70 eV. Within 1.5 eV of the Fermi level it is lowest (0.13) at +0.60 eV.", "The remaining notes are on the crystal's structure and ground state.", "The crystal lies 31 meV per atom above another structure of this formula, one from OQMD in space group Fmmm."]}, "run_times": {"this_property": ["Our DFT code, r²SCAN single point with density of states (6 atoms, 9×9×9 k-mesh, 17×17×17 k-mesh for the density of states): 54 s on 16 vCPUs (Intel Xeon)."]}}